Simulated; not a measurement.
{"formula": "SrAu2Te2", "space_group": "P-3m1", "property": "orbital make-up of the electronic states", "method": {"name": "r²SCAN+rVV10, with Löwdin's projections of the states", "program": "our DFT code", "known_error": "In our tests on 61 crystals, our DFT code and VASP agreed within 0.05 eV on a centre and 1 point on a share nine times in ten, but another choice of orbitals often changes a share by 10 to 60% of itself, and typically moves a centre by 0.1 eV, or by 0.3 for an early metal's d and 0.7 for a metal's p."}, "notes": ["Our DFT code projects the states on free atoms' orbitals, made orthogonal by Löwdin's method, and our own script averages over energy, so counts and shares are approximate.", "A shell's centre is the mean energy of the middle 80% of its filled states, over all its element's atoms, and its marks are the means around their 10% and 90% points. Its count includes its share of the bonds, so a formally empty shell has one too.", "Energies are from the Fermi level, and states are counted down to −12 eV, or −17 for Te 5s and Te 5p. A shell may have gaps between its marks, so its centre is a mean and needn't be a level. Weight in a distant band can pull a mark far out, and the centre too.", "Densities of states are of both spins, and are converged to about 5%, except beside narrow peaks and in dips. Those at the Fermi level are averaged over about 0.1 eV, so beside a steep edge they take in its tail.", "The rest of the states lies in shells that aren't named, such as most elements' outer s, or in no orbital, as between the atoms. Most metals' empty p shells aren't projected on, so their neighbours' counts and shares take in part of that weight.", "The empty d shell of Sr is projected on for the shares, and not for the counts.", "The d shell of Sr is wide enough to take in part of the neighbours' states, so its weight at the Fermi level can be too high.", "These states are calculated without spin–orbit coupling, which would split Au 5d and Te 5p."], "structure": {"cell": {"a": 4.667, "c": 7.799}, "sites": [["Sr", "1a", 0, 0, 0], ["Au", "2d", "1/3", "2/3", 0.2569], ["Te", "2d", "1/3", "2/3", 0.7161]], "relaxed_in": "r²SCAN+rVV10", "starting_structure": "a calculated one from the Alexandria database"}, "values": {"filled_shells": {"Au 5d": {"electrons_per_atom": 9.7, "centre_eV": -4.63, "lower_mark_eV": -5.9, "upper_mark_eV": -3.1}, "Te 5s": {"electrons_per_atom": 1.9, "centre_eV": -11.96, "lower_mark_eV": -12.4, "upper_mark_eV": -7.4}, "Te 5p": {"electrons_per_atom": 4.8, "centre_eV": -3.31, "lower_mark_eV": -6.2, "upper_mark_eV": -1.2}}, "states_at_the_fermi_level_per_eV_per_atom": 0.034, "mean_states_per_eV_per_atom_in_ranges_from_the_fermi_level": {"−1.5 to 0 eV": 0.4, "−0.3 to 0 eV": 0.044, "0 to 0.3 eV": 0.017, "0 to 1.5 eV": 0.24}, "shares_at_the_fermi_level_percent": {"Te 5p": 59, "Au 5d": 22, "Sr 4d": 4, "Te 5s": 3, "the rest": 13}, "states_at_the_fermi_level_per_eV_per_atom_of_its_element": {"Sr 4d": 0.006, "Au 5d": 0.019, "Te 5s": 0.003, "Te 5p": 0.05}}, "ground_state": {"method": "r²SCAN+rVV10", "program": "our DFT code", "energy_above_hull_meV_per_atom": 121, "magnetic_order": "none"}, "notes_on_the_results": {"notes": ["Within 1.5 eV of the Fermi level the density of states, per eV and atom and averaged over about 0.1 eV, is highest (1.26) at −1.25 eV. It stays above half of that from −1.58 to −1.07 eV, which reaches beyond those 1.5 eV. Within 1.5 eV of the Fermi level it is lowest (0.012) at +0.10 eV."]}, "run_times": {"this_property": ["Our DFT code, r²SCAN+rVV10 single point with density of states, 2 runs (5 atoms, 405 k-points, 2,304-point k-mesh for the density of states): 12 to 15 s each on 16 vCPUs (AMD EPYC).", "Of these, the runs added for the analysis of the shells (methods run: r²SCAN+rVV10) used 3.2 vCPU-minutes.", "Of these, the runs added for the analysis of the Fermi level (methods run: r²SCAN+rVV10) used 4.0 vCPU-minutes.", "A calculation may also rest on runs that weren't added for it."]}}